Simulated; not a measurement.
{"formula": "Ca2Cu6As5", "space_group": "I4/mmm", "property": "electric field gradients and quadrupole couplings", "method": {"name": "r²SCAN", "program": "dft", "known_error": "In our tests on 74 crystals, 83 quadrupole couplings of various elements lay typically 10% from the measured ones, and within 25% four times in five, though small ones can be far off."}, "notes": ["The gradients are for atoms at rest. Vzz is the tensor's principal value of largest size. A coupling is the size of eQVzz/h, for the isotope's tabulated quadrupole moment Q (Stone, IAEA, INDC(NDS)-0833, 2021). A site's number counts its element's sites in the structure's order."], "caution": "Some of these results are doubtful; see the notes after them.", "structure": {"cell": {"a": 4.12, "c": 26.17}, "sites": [["Ca", "4e", 0, 0, 0.1478], ["Cu", "4d", 0, 0.5, 0.25], ["Cu", "8g", 0, 0.5, 0.0522], ["As", "2a", 0, 0, 0], ["As", "4e", 0, 0, 0.3007], ["As", "4e", 0, 0, 0.3975]], "relaxed_in": "r²SCAN", "starting_structure": "a calculated one, made by putting other elements into a structure from the Materials Project or the Crystallography Open Database and relaxing it with the learned potential PET-OMat"}, "values": {"sites": {"Ca": {"Vzz_1e21_V_per_m2": -0.03}, "Cu1": {"Vzz_1e21_V_per_m2": -0.49, "asymmetry": 0.0, "Vzz_axis": "along c", "isotope": "63Cu", "quadrupole_coupling_size_MHz": 2.59, "highest_NQR_line_MHz": 1.29}, "Cu2": {"Vzz_1e21_V_per_m2": 1.1, "asymmetry": 0.7, "Vzz_axis": "at right angles to c", "isotope": "63Cu", "quadrupole_coupling_size_MHz": 5.87, "highest_NQR_line_MHz": 3.16}, "As1": {"Vzz_1e21_V_per_m2": null}, "As2": {"Vzz_1e21_V_per_m2": 19.6, "asymmetry": 0.0, "isotope": "75As", "quadrupole_coupling_size_MHz": 148, "highest_NQR_line_MHz": 73.8}, "As3": {"Vzz_1e21_V_per_m2": 21.2, "asymmetry": 0.0, "isotope": "75As", "quadrupole_coupling_size_MHz": 159, "highest_NQR_line_MHz": 79.6}}}, "ground_state": {"method": "r²SCAN", "program": "dft", "energy_above_hull_meV_per_atom": 23, "magnetic_order": "none"}, "notes_on_the_results": {"notes": ["In 10²¹ V/m², Vzz comes out as −0.68 (asymmetry 0.00) at As1. That isn't given as a value, since it changes much with the k-points.", "By Löwdin's projections, Cu1's d orbitals hold 9.76 electrons, and dxy + dx²−y² − (dxz + dyz)/2 − dz² is 0.00, with z along the axis of Vzz; Cu2's d orbitals hold 9.77 electrons, and dxy + dx²−y² − (dxz + dyz)/2 − dz² is 0.00, with z along the axis of Vzz. These counts move charge from anions to cations, so they compare only between sites with like neighbours, and to about 0.03 electron. A positive imbalance makes Vzz more positive, but uneven p orbitals, which aren't counted, often outweigh it.", "At Ca, As2 and As3, a coarser mesh of k-points may change the gradient by up to a quarter, or by 0.04 × 10²¹ V/m² where it is small.", "At Ca the asymmetry comes out as 0.00, and 43Ca's coupling and highest NQR line as 0.033 and 0.007 MHz. Only Vzz is given as a value, and it shows only that the gradient is near zero, since in a metal so small a one may be mostly the k-mesh's noise."]}, "run_times": {"this_property": ["r²SCAN single point with electric field gradients (13 atoms, 1,024 k-points): 15 s on 16 vCPUs (AMD EPYC).", "r²SCAN single point with electric field gradients (13 atoms, 400 k-points): 20 s on 4 vCPUs (AMD EPYC).", "r²SCAN single point (13 atoms, 400 k-points): 30 s on 4 vCPUs (AMD EPYC).", "Together these used 7.3 vCPU-minutes."]}}